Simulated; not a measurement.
{"formula": "BaNbF7", "space_group": "P2_1/m", "property": "Seebeck coefficient against doping and temperature", "of": {"carriers": "electrons"}, "method": {"name": "Boltzmann equation at a constant relaxation time, on r²SCAN's bands with spin–orbit coupling", "program": "The DFT code and BoltzTraP2 26.3.1", "known_error": "In our only tests with gaps over 1 eV in r²SCAN, on three oxides and TiCoSb, whose gaps reach 2.2 eV, it fell short of all 14 measured coefficients, typically by a third."}, "notes": ["BoltzTraP2 interpolated the bands from 53 k-points that symmetry leaves distinct, and misses further points near the edges by about 1 meV.", "Each mass is that of one parabolic band with as many electrons and the same conductivity or Seebeck coefficient.", "The values without an axis are for grains of all orientations side by side. In so low a symmetry the axes are the conductivity's principal ones, which are found anew at each doping and temperature.", "While one sign of carrier conducts, the coefficient depends on how the relaxation time changes with energy, and not on its length. The second set of values has scattering in proportion to the density of states, which in doped crystals missed measurements by more, nearly always falling short, and sometimes had the wrong sign.", "Doping only moves the Fermi level in the static crystal's bands, which is crude at 10²¹ per cm³. Phonon drag and polarons are left out, and whether the crystal can be so doped or so heated isn't calculated.", "The remaining notes are on the crystal's structure and ground state.", "The gap of a halide in r²SCAN is typically 25 to 35% too narrow, by our tests."], "caution": "Some of these results are doubtful; see the notes after them.", "structure": {"cell": {"a": 4.989, "b": 7.508, "c": 7.003, "beta": 94.12}, "sites": [["Ba", "2e", 0.0343, 0.25, 0.313], ["Nb", "2e", 0.4566, 0.25, 0.7832], ["F", "2e", 0.1582, 0.25, 0.9426], ["F", "2e", 0.5787, 0.25, 0.5182], ["F", "2e", 0.6254, 0.25, 0.0447], ["F", "4f", 0.1967, 0.0797, 0.6466], ["F", "4f", 0.3336, 0.5364, 0.2112]], "relaxed_in": "r²SCAN", "starting_structure": "a guess, made by putting other elements into a known structure and scaling its cell"}, "values": {"net_doping_per_cm3": [1e+18, 1e+19, 1e+20, 1e+21], "seebeck_coefficient_microvolt_per_K": {"300 K": [-796, -597, -399, -199], "600 K": [-841, -643, -444, -244], "900 K": [-860, -661, -462, -262]}, "seebeck_coefficient_with_scattering_by_density_of_states_microvolt_per_K": {"300 K": [-760, -561, -363, -166], "600 K": [-820, -621, -423, -223], "900 K": [-844, -646, -447, -246]}, "seebeck_coefficient_by_axis_microvolt_per_K": {"best conducting": {"300 K": [-789, -591, -392, -191], "600 K": [-830, -632, -433, -232], "900 K": [-849, -650, -452, -251]}, "second": {"300 K": [-810, -612, -413, -216], "600 K": [-858, -660, -461, -262], "900 K": [-873, -675, -476, -276]}, "third": {"300 K": [-808, -609, -411, -214], "600 K": [-865, -667, -468, -269], "900 K": [-881, -682, -484, -284]}}, "conductivity_over_relaxation_time_1e18_per_ohm_m_s": {"300 K": [0.0012, 0.012, 0.12, 1.0], "600 K": [0.00051, 0.0051, 0.05, 0.47], "900 K": [0.00031, 0.0031, 0.031, 0.29]}, "conductivity_over_relaxation_time_by_axis_1e18_per_ohm_m_s": {"best conducting": {"300 K": [0.0024, 0.024, 0.24, 2.1], "600 K": [0.00095, 0.0095, 0.094, 0.87], "900 K": [0.00055, 0.0055, 0.054, 0.51]}, "second": {"300 K": [0.00091, 0.0091, 0.09, 0.82], "600 K": [0.00045, 0.0045, 0.044, 0.42], "900 K": [0.00029, 0.0029, 0.029, 0.28]}, "third": {"300 K": [0.00025, 0.0025, 0.025, 0.22], "600 K": [0.00012, 0.0012, 0.012, 0.12], "900 K": [8.4e-05, 0.00084, 0.0084, 0.081]}}, "fermi_level_above_the_conduction_band_bottom_eV": {"300 K": [-0.2, -0.14, -0.08, -0.02], "600 K": [-0.45, -0.33, -0.21, -0.09], "900 K": [-0.71, -0.53, -0.35, -0.17]}, "conductivity_mass_in_electron_masses": {"300 K": [24, 24, 24, 27], "600 K": [55, 56, 56, 60], "900 K": [91, 92, 92, 97]}, "seebeck_mass_in_electron_masses": {"300 K": [10, 10, 10, 9.5], "600 K": [7.4, 7.4, 7.4, 7.0], "900 K": [5.7, 5.7, 5.6, 5.4]}, "highest_power_factor_over_relaxation_time_1e10_W_per_m_K2_s": {"300 K": 4.2, "600 K": 2.8, "900 K": 2.0}, "doping_at_that_power_factor_per_cm3": {"300 K": 1e+21, "600 K": 1e+21, "900 K": 1e+21}, "seebeck_coefficient_at_that_power_factor_microvolt_per_K": {"300 K": -199, "600 K": -244, "900 K": -262}, "gap_of_these_bands_eV": 5.43}, "ground_state": {"method": "r²SCAN", "program": "dft", "energy_above_hull_meV_per_atom": 8, "magnetic_order": "none"}, "notes_on_the_results": {"notes": ["The electrons are so heavy that they may hop rather than move in bands, which the calculation assumes.", "The bands have a gap of 5.43 eV, against a gap of 5.44 eV without spin–orbit coupling.", "Within 0.3 eV of their bottom, the conduction bands have minima at the zone-boundary point k = (0, 0, 0.5) (one valley), at the zone-boundary point k = (0.5, 0.5, −0.5) (one valley, 0.03 eV higher), at the zone-boundary point k = (0.5, 0, 0) (one valley, 0.10 eV higher) and at the zone-boundary point k = (0.5, 0, 0) (one valley, 0.12 eV higher). Here k is in the reciprocal axes of the conventional cell. Valleys with a barrier of under 15 meV between them count as one.", "The highest power factor is sought among the dopings of 10¹⁷ to 10²¹ per cm³ that give the coefficient the carriers' own sign, and leave the Fermi level within 0.5 eV of the gap. At 300, 600 and 900 K it is still rising at one of those limits.", "The remaining notes are on the crystal's structure and ground state.", "The crystal lies 8 meV per atom above another structure of this formula, one built by analogy with a form of BaTaF₇, in space group Pa-3."]}, "run_times": {"this_property": ["r²SCAN+SOC single point with band energies, 2 runs (18 atoms, 45 k-points): 19 s (bands at 40 k-points) and 23 s (bands at 53 k-points) on 16 vCPUs (Intel Xeon).", "BoltzTraP2, band interpolation and Boltzmann transport (18 atoms, 20 bands, 53 irreducible k-points): 5 s on 4 vCPUs (AMD EPYC).", "BoltzTraP2, band interpolation and search for valleys (18 atoms, 20 bands, 53 irreducible k-points): 3 s on 4 vCPUs (AMD EPYC).", "Together these used 12 vCPU-minutes."]}}